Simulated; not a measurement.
{"formula": "Mg2CoGa3", "space_group": "Cmcm", "property": "plasma frequency and Fermi velocity", "method": {"name": "r²SCAN", "program": "The DFT code and BoltzTraP2 26.3.1", "known_error": "In our tests on 28 metals, its plasma frequencies missed the measured ones by 13% in the median and were mostly too high, most of all in the magnets Fe and FeSn, at 1.7 and 2.6 times the measured."}, "notes": ["BoltzTraP2 interpolated the bands from 3086 irreducible k-points. The sums over the Fermi surface are at 300 K, without spin–orbit coupling. The plasma frequency is Drude's, unscreened. All electrons are taken to have one mean free path λ, which isn't calculated. Correlations that make electrons heavier are left out.", "These are the figures of the magnetic order that is given, and can change much with that order.", "The remaining notes are on the crystal's structure and ground state.", "r²SCAN puts the magnetic metals Cr, Fe and Co too low in energy beside many of their compounds, so one that has been made can seem unstable, most of all where that element is among its competing phases."], "caution": "The crystal's structure or ground state is in some doubt; see the notes after the results.", "structure": {"cell": {"a": 5.258, "b": 8.531, "c": 8.369}, "sites": [["Mg", "8f", 0, 0.3281, 0.0656], ["Co", "4c", 0, 0.839, 0.25], ["Ga", "4a", 0, 0, 0], ["Ga", "8g", 0.2393, 0.5916, 0.25]], "relaxed_in": "r²SCAN", "starting_structure": "a calculated one, made by putting other elements into a structure from the Materials Project or the Crystallography Open Database and relaxing it with the learned potential PET-OMat"}, "values": {"plasma_frequency_eV": 3.02, "rms_fermi_velocity_1e5_m_per_s": 3.85, "resistivity_times_mean_free_path_1e-16_ohm_m2": 22.8, "lowest_plasma_frequency_eV": 2.54, "highest_plasma_frequency_eV": 3.51, "resistivity_times_mean_free_path_along_best_axis_1e-16_ohm_m2": 17.5, "resistivity_times_mean_free_path_along_worst_axis_1e-16_ohm_m2": 31.2}, "ground_state": {"method": "r²SCAN", "program": "dft", "energy_above_hull_meV_per_atom": 27, "magnetic_order": "antiferromagnetic", "kind_of_order_is_decided_in_this_method": false}, "notes_on_the_results": {"notes": ["The plasma frequency is 3.51 eV along a, 2.95 along c and 2.54 along b, with a root mean square of 3.02. On their own k-mesh, these sums have 0.37 states per eV and atom at the Fermi level.", "The resistivity times λ is 17.5 × 10⁻¹⁶ Ω m² along a, 23.5 along c and 31.2 along b, with a harmonic mean of 22.8.", "The remaining notes are on the crystal's structure and ground state.", "The magnetic order is undecided, since the lowest states are too close to rank with confidence. DFT often gives a metal weak moments that the real one lacks, so this one's may not be real."]}, "run_times": {"this_property": ["r²SCAN single point with band energies, 16 runs (24 atoms, 240 k-points, spin-polarised): from 82 s (bands at 60 k-points) to 4.5 min (bands at 514 k-points) on 16 vCPUs (AMD EPYC), summing to 53 min.", "BoltzTraP2, band interpolation and Boltzmann transport, 5 runs (24 atoms, 18 bands): from 4 s (60 irreducible k-points) to 74 s (3,086 irreducible k-points) on 4 vCPUs (AMD EPYC), summing to 1.7 min.", "Together these used 14 vCPU-hours."]}}